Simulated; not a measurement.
{"formula": "Rb2NpPuSe4", "space_group": "P2/m", "property": "Mössbauer parameters", "of": {"nucleus": "237Np"}, "method": {"name": "r²SCAN+rVV10", "program": "dft", "known_error": "In our tests its isomer shifts missed 6 measured ones by 6 mm/s on average, of a range of 92."}, "notes": ["The parameters are for atoms at rest. They are calculated with harder PAW data than usual. Velocities are for the γ ray of 59.54 keV. The coupling is eQVzz, for the ground level's tabulated quadrupole moment Q of +3886 mb (Stone, IAEA, INDC(NDS)-0833, 2021).", "The isomer shift is against NpAl₂, from the density at the nucleus by a straight line that is fitted to the measured shifts of 6 sites. So few sites, of which only one is in a metal, make the known error itself unsure. The one of Np(VI) was missed by 16 mm/s when it was left out of the fit. We haven't compared this nucleus's calculated couplings with measured ones.", "Spin–orbit coupling is left out, which can move the gradients at and beside Np and Pu. In our tests it moved some heavy elements' by next to nothing, and Bi's in Bi₂Se₃ by over half.", "The gradients are those of the magnetic state, whose order, uneven filling of the orbitals or slight distortion can give a site a gradient or an asymmetry that the structure's symmetry forbids.", "The remaining notes are on the crystal's structure and ground state.", "A partly filled 5f shell has several states in r²SCAN, and a calculation can end in one that is up to 0.1 eV per atom above the lowest, with another gap and another ranking of the magnetic orders.", "The ground state's moments on neptunium and plutonium are the spins alone, without the orbital moments that spin–orbit coupling brings. The real moments on neptunium and plutonium, and their order, may be quite different, or they may vanish.", "r²SCAN puts the filled 5f levels of neptunium and plutonium too high and the empty ones too low, so the real gap may be much wider than r²SCAN's.", "With spin–orbit coupling a gap in r²SCAN+rVV10 is usually too narrow, so it needn't be nearer the real one than the gap without.", "r²SCAN+rVV10 can choose the wrong magnetic order, or give one to a crystal that really has none."], "caution": "The crystal's structure or ground state is in some doubt; see the notes after the results.", "structure": {"cell": {"a": 7.46, "b": 4.345, "c": 8.261, "beta": 107.7}, "sites": [["Rb", "1a", 0, 0, 0], ["Rb", "1e", 0.5, 0.5, 0], ["Np", "1f", 0, 0.5, 0.5], ["Pu", "1g", 0.5, 0, 0.5], ["Se", "2m", 0.2339, 0, 0.7006], ["Se", "2n", 0.2674, 0.5, 0.3002]], "relaxed_in": "r²SCAN+rVV10", "starting_structure": "a calculated one from the Alexandria database"}, "values": {"sites": {"Np": {"isomer_shift_mm_per_s": 23, "quadrupole_coupling_mm_per_s": null}}}, "ground_state": {"method": "r²SCAN+rVV10", "program": "dft", "energy_above_hull_meV_per_atom": 0, "magnetic_order": "ferromagnetic"}, "notes_on_the_results": {"notes": ["At Np the calculation gives a quadrupole coupling eQVzz of +20.31 mm/s, from Vzz = +10.4 at 63° to its shortest bond (to Se) and η = 0.10, with Vzz in 10²¹ V/m².", "No quadrupole coupling is given as a value, since the f shell may be partly filled, and this calculation can't be relied on for which of its orbitals are filled.", "No hyperfine field is given, since at Np it usually comes mostly from the 5f electrons' orbital moment, which needs spin–orbit coupling.", "The remaining notes are on the crystal's structure and ground state.", "The gap depends on the magnetic order: on the k-points of the final runs in r²SCAN+rVV10, an order with opposed spins at +15.1 meV per Np or Pu atom has a gap about 0.5 eV wider than the given order's."]}, "run_times": {"this_property": ["r²SCAN+rVV10 single point with electric field gradients (8 atoms, 160 k-points, spin-polarised, 800 eV cutoff): 5.3 min on 16 vCPUs (Intel Xeon)."]}}